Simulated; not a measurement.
{"property": "how strain changes a hop's barrier", "host": "rock-salt ZrN", "formula": "ZrN", "defect": "Ge on a site of Zr paired with a vacancy of Zr", "symbol": "Ge_Zr–v_Zr", "method": "Plane-wave PAW DFT, in a supercell of 128 sites with 4×4×4 k-points, Methfessel–Paxton smearing of 0.2 eV and the defect's own symmetry, at 0 K and without vibrations, dispersion or spin–orbit coupling. The starts are the lowest form and the highest saddle of the lowest path for long-range travel that a search with elastic bands had found in r²SCAN, without strain and with an older build. That path keeps the vacancy within 4.6 Å of the guest. PBEsol relaxed the atoms to 0.005 eV/Å without strain, and to 0.01 at each strain of the series. The saddle, to twice those forces, came from a minimum-mode search on 2×2×2 k-points that tested its curvature and order once but not its ends, and was mostly followed by relaxations across that mode and our own Newton steps along it. r²SCAN and RPBE each moved the atoms again, without strain. Each method has its own lattice and elastic constants, and its cutoff's middle is 510 eV in PBEsol, 570 eV in r²SCAN and 510 eV in RPBE. Each relaxed cell was searched for lower electronic states of that symmetry. A strained one starts from the unstrained structure and magnetic order, so another form may come lower under strain. Dipoles come from the stress less the perfect supercell's, averaged over the defect's own symmetry.", "known_error": "This kind missed its check against measurements. The main methods missed five measured migration volumes, all small and four of them in metals, by 93% of their mean size on average, and one in its sign. PBEsol came within 15% on average of ten activation volumes of diffusion in Cu, Ag, Au and Al, but those are mostly the vacancy's formation. Five interstitials' anisotropies at rest in bcc metals came within 4% on average, though four were measured only as one range. No compound or saddle's anisotropy was checked. The k-mesh suits the barrier and the migration volume, in which its error mostly cancels, but is coarse for each state's own relaxation volume and dipole. ", "definitions": "Strain and stress are positive in tension. The conventional cell's a lies along x and its b in the plane of x and y, and tensors are listed as xx, yy, zz, yz, xz and xy. The elastic dipole is minus the formation energy's slope in the strain, with the atoms' chemical potentials fixed. The relaxation volume is that energy's slope in the pressure, where 1 Å³ is 6.24 meV/GPa. It's the crystal's change of volume at a fixed number of sites. An atom's listed neighbours are only its nearest, and may leave out bonds that are over about a tenth longer. So these volumes and the series leave out the new site that a vacancy's atom may take elsewhere, which its formation volume and enthalpy would include. The barrier is the saddle's energy over the lowest form's, which needn't lie beside it, and leaves out the defect's formation. The migration dipole is the saddle's less the mean over the lowest form's orientations, and a positive migration volume means that pressure raises the barrier. Under biaxial strain the crystal is a film on the named plane with a free face, and under uniaxial stress a bar along the named direction with free sides, both by linear elasticity. Slopes are for the printed orientation under each equivalent plane or direction. The series takes at each sign the one that lowers the energy most, as if the defect could turn, and does so for the form and the saddle separately, so it gives the easiest copy of this hop, which needn't be enough for long-range travel. The barrier's slopes hold only while a strain splits the lowest form's orientations by less than kT.", "notes": ["Another form lay within 0.15 eV of the lowest, and could fall below it under strain."], "host_crystal": {"space_group": "Fm-3m", "a_b_c_Å": {"PBEsol": [4.552, 4.552, 4.552], "r²SCAN": [4.586, 4.586, 4.586], "RPBE": [4.619, 4.619, 4.619]}, "volume_per_atom_Å3": {"PBEsol": 11.79, "r²SCAN": 12.06, "RPBE": 12.32}, "bulk_modulus_GPa": {"PBEsol": 269, "r²SCAN": 262, "RPBE": 237}, "elastic_constants_in_PBEsol_GPa": {"C11": 582, "C12": 112, "C44": 124}}, "lowest_form": {"structure_in_PBEsol": {"point_group_within_0.04_Å": "4mm", "in_words": "One Ge has 1 N at 2.08 Å and 4 N at 2.29 Å, and lies on a site of Zr, which in the perfect crystal has 6 neighbours at a mean 2.28 Å. A site of Zr, which in the perfect crystal has 6 neighbours at a mean 2.28 Å, is empty, with 6 N at 2.35 to 2.39 Å from its middle.", "nearest_atoms_Å": ["Ge 0.00 0.00 -2.24", "N 0.00 0.00 -0.16", "N 2.28 0.00 -2.30", "N 0.00 -2.28 -2.30", "N 0.00 2.28 -2.30", "N -2.28 0.00 -2.30", "N -2.35 0.00 2.23", "N 0.00 2.35 2.23", "N 0.00 -2.35 2.23", "N 0.00 0.00 4.58", "N 2.35 0.00 2.23"]}, "Bader_charges_and_volumes_in_PBEsol": "Ge +1.12 e and 11.3 Å³; the perfect host's N -1.87 e and 12.0 Å³; the perfect host's Zr +1.87 e and 11.6 Å³", "elastic_dipole_eV": {"PBEsol": [-3.3, -3.3, -4.0, 0.0, 0.0, 0.0], "r²SCAN": [-2.5, -2.5, -3.1, 0.0, 0.0, 0.0], "RPBE": [-1.7, -1.7, -2.7, 0.0, 0.0, 0.0]}, "relaxation_volume_Å3": {"PBEsol": -2.1, "r²SCAN": -1.7, "RPBE": -1.4}}, "saddle": {"structure_in_PBEsol": {"point_group_within_0.04_Å": "m", "in_words": "One Ge has 3 N at 1.97 to 2.04 Å, and lies 0.46 Å from a site of Zr, which in the perfect crystal has 6 neighbours at a mean 2.28 Å. One Zr lies between the sites, with 2 N at 1.97 to 2.10 Å and 2 N at 2.26 Å. A site of Zr, which in the perfect crystal has 6 neighbours at a mean 2.28 Å, is empty, with 6 N at 2.28 to 2.54 Å from its middle. A second has the same distances. The host's other largest moves are N by 0.43 Å.", "nearest_atoms_Å": ["Ge -1.74 -1.01 -1.01", "Zr 0.12 0.23 0.23", "N -3.67 -0.76 -0.76", "N 1.07 -0.99 -0.99", "N -1.49 -3.02 -0.78", "N -1.49 -0.78 -3.02", "N 0.79 1.64 1.64", "N -1.47 -0.65 1.57", "N -1.47 1.57 -0.65", "N 3.13 1.51 -0.75", "N 3.13 -0.75 1.51", "N 0.81 -3.08 1.51", "N 0.81 1.51 -3.08", "N 0.80 -0.74 3.87", "N 0.80 3.87 -0.74"]}, "Bader_charges_and_volumes_in_PBEsol": "Ge +1.02 e and 11.3 Å³; Zr +2.02 e and 12.8 Å³", "elastic_dipole_eV": {"PBEsol": [5.4, 10.0, 10.0, 9.0, -2.6, -2.6], "r²SCAN": [6.3, 10.0, 10.0, 9.4, -2.4, -2.4], "RPBE": [6.9, 10.3, 10.3, 8.5, -2.4, -2.4]}, "relaxation_volume_Å3": {"PBEsol": 5.0, "r²SCAN": 5.4, "RPBE": 6.2}}, "hop": {"largest_moves_between_its_ends": "Zr by (0.0, 2.2, -2.2) Å", "barrier_eV": {"PBEsol": 3.28, "r²SCAN": 2.88, "RPBE": 2.9}, "migration_dipole_eV": {"PBEsol": [9.0, 13.5, 13.5, 9.0, -2.6, -2.6], "r²SCAN": [9.0, 12.7, 12.7, 9.4, -2.4, -2.4], "RPBE": [9.0, 12.4, 12.4, 8.5, -2.4, -2.4]}, "migration_volume_Å3": {"PBEsol": 7.1, "r²SCAN": 7.0, "RPBE": 7.6}, "slopes_of_the_barrier": {"meV_per_%_of_biaxial_strain": {"(0 0 1), (0 1 0)": {"PBEsol": -173, "r²SCAN": -163, "RPBE": -160}, "(1 0 0)": {"PBEsol": -235, "r²SCAN": -215, "RPBE": -209}}, "meV_per_%_of_strain_under_uniaxial_stress": {"[1 0 0]": {"PBEsol": -46, "r²SCAN": -46, "RPBE": -46}, "[0 1 0], [0 0 1]": {"PBEsol": -99, "r²SCAN": -89, "RPBE": -86}}}, "classical_rates_with_an_assumed_prefactor_of_1e13_per_s": {"at_400_°C": {"log10_of_hops_per_s": {"PBEsol": -11.6, "r²SCAN": -8.6, "RPBE": -8.7}, "factor_at_1_GPa_of_pressure": {"PBEsol": 0.46, "r²SCAN": 0.47, "RPBE": 0.44}, "range_of_the_methods_in_decades": 3.0}}}, "agreement_of_the_methods": "Each of the defect's volumes and slopes has 3 methods. Of the 7 that aren't close to zero, they agree on every sign, and their range is a median 11% of the largest size.", "series_in_PBEsol": {"hydrostatic_pressure": {"volume_change_%": [-1.5, 0.0, 1.5], "pressure_GPa": [4.17, 0.0, -3.89], "lowest_form": {"mean_distance_from_Ge_to_its_5_nearest_N_Å": [2.221, 2.244, 2.264], "mean_distance_from_an_empty_site_of_Zr_to_its_neighbours_Å": [2.342, 2.359, 2.377]}, "saddle": {"mean_distance_from_Ge_to_its_3_nearest_N_Å": [2.007, 2.016, 2.026], "mean_distance_from_an_empty_site_of_Zr_to_its_neighbours_less_any_that_has_left_its_site_Å": [2.352, 2.368, 2.384]}, "barrier_eV": [3.462, 3.28, 3.102]}, "biaxial_strain_on_(0 0 1)_unless_another_is_named": {"strain_%": [-2.0, -1.0, 0.0, 1.0, 2.0], "stress_GPa": [-14.84, -6.95, 0.0, 6.1, 11.43], "volume_change_per_unit_strain": 1.61, "lowest_form": {"plane": ["(0 1 0)", "(0 1 0)", null, "(0 0 1)", "(0 0 1)"], "mean_distance_from_Ge_to_its_5_nearest_N_Å": [2.2, 2.224, 2.244, 2.276, 2.307], "mean_distance_from_an_empty_site_of_Zr_to_its_neighbours_Å": [2.322, 2.341, 2.359, 2.378, 2.398]}, "saddle": {"plane": ["(0 0 1)", "(0 0 1)", null, "(1 0 0)", "(1 0 0)"], "mean_distance_from_Ge_to_its_3_nearest_N_Å": [1.998, 2.007, 2.016, 2.028, 2.04], "mean_distance_from_an_empty_site_of_Zr_to_its_neighbours_less_any_that_has_left_its_site_Å": [2.334, 2.351, 2.368, 2.385, 2.403]}, "barrier_eV": [3.571, 3.442, 3.28, 3.048, 2.812]}, "uniaxial_stress_along_[1 0 0]_unless_another_is_named": {"strain_%": [-1.0, 0.0, 1.0], "stress_GPa": [-5.77, 0.0, 5.15], "volume_change_per_unit_strain": 0.68, "lowest_form": {"direction": ["[0 0 1]", null, "[1 0 0]"], "mean_distance_from_Ge_to_its_5_nearest_N_Å": [2.243, 2.244, 2.257], "mean_distance_from_an_empty_site_of_Zr_to_its_neighbours_Å": [2.351, 2.359, 2.367]}, "saddle": {"direction": ["[1 0 0]", null, "[0 1 0]"], "mean_distance_from_Ge_to_its_3_nearest_N_Å": [2.014, 2.016, 2.022], "mean_distance_from_an_empty_site_of_Zr_to_its_neighbours_less_any_that_has_left_its_site_Å": [2.361, 2.368, 2.375]}, "barrier_eV": [3.319, 3.28, 3.179]}}, "run_times": ["PBEsol relaxation and search for lower states of the perfect supercell, in the DFT code (128 atoms): 78 s on 32 vCPUs (AMD EPYC).", "PBEsol relaxation and search for lower states, in the DFT code (127 atoms): 286 s on 32 vCPUs (AMD EPYC).", "PBEsol relaxations and searches for lower states under strain of the perfect supercell, in the DFT code, 7 runs (128 atoms): 150 to 630 s each on 32 vCPUs (AMD EPYC, Intel Xeon).", "PBEsol relaxations and searches for lower states under strain, in the DFT code, 3 runs (127 atoms): 710 to 2,323 s each on 32 vCPUs (AMD EPYC, Intel Xeon).", "PBEsol saddle search, in the DFT code (127 atoms): 593 s on 32 vCPUs (AMD EPYC).", "PBEsol saddle search and search for lower states, in the DFT code (127 atoms): 594 s on 32 vCPUs (AMD EPYC).", "PBEsol saddle searches and searches for lower states under strain, in the DFT code, 3 runs (127 atoms): 1,640 to 13,611 s each on 32 vCPUs (Intel Xeon).", "r²SCAN relaxation and search for lower states of the perfect supercell, in the DFT code (128 atoms): 92 s on 32 vCPUs (AMD EPYC).", "r²SCAN relaxation and search for lower states, in the DFT code (127 atoms): 601 s on 32 vCPUs (AMD EPYC 9755).", "r²SCAN saddle search and search for lower states, in the DFT code (127 atoms): 1,162 s on 32 vCPUs (AMD EPYC 9755).", "RPBE relaxation and search for lower states of the perfect supercell, in the DFT code (128 atoms): 78 s on 32 vCPUs (Intel Xeon).", "RPBE relaxation and search for lower states, in the DFT code (127 atoms): 540 s on 32 vCPUs (AMD EPYC 9755).", "RPBE saddle search and search for lower states, in the DFT code (127 atoms): 772 s on 32 vCPUs (AMD EPYC 9755)."]}